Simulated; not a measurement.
{"compound": "Sc(C17H29)(C8H8)", "formula": "C25H37Sc", "g_per_mol": 382.5, "ligands_with_charges_guessed_from_their_bond_lengths": {"C17H29": "bound by 5 C in the start", "C8H8": "bound by 8 C in the start"}, "crystal": "This packing is hypothetical. The start is the measured structure of Y(C17H29)(C8H8) (at 100 K, Korzyński et al., 2022, doi:10.1039/D2SC02560D; COD 1567542), with its Y replaced by Sc. A real crystal of the compound, if there is one, may pack or join in another way, which would probably make it less volatile. As it's used here, it's in P2_1/c and is made of molecules, with 4 C25H37Sc in a primitive cell.", "method": "Plane-wave PAW DFT in VASP 6.6.1, at 520 eV, without spin–orbit coupling. rev-vdW-DF2 relaxed the crystal, with its cell and in its starting symmetry unless a mode at Γ proved clearly unstable, and the free molecule. r²SCAN-D4, r²SCAN+rVV10 and, in all but the dearest crystals, PBE0-D4 are single points on those structures. The compound is taken to stay this crystal and to evaporate whole: melting, other crystal forms, the loss of a ligand and decomposition weren't calculated, so a value doesn't show that it can be sublimed. Each molecule is in a cube that keeps it over 9 Å from its images, with a dipole correction. The crystal's k-mesh is 2×2×1 for its energies, in a primitive cell of 10.0×10.1×21.3 Å, and repeats over at least 10.5 Å for its relaxation. PBE0's exact exchange is cut off at 7 Å in both phases. No larger or smaller molecule was tried in the vapour. Its vibrations weren't calculated, so it has no vapour pressure, and the crystal's stability is untested.", "known_errors": ["In a check against measurements, rev-vdW-DF2 met our marks for enthalpies and temperatures, but missed our mark for changes between like compounds. They're mostly halides, carbonyls, cyclopentadienyls and β-diketonates, with no amide or alkoxide. Some vibrations, single points and gases' shapes were redone after its first scores.", "On 69 measured crystals the enthalpy's mean error was 13% in rev-vdW-DF2, 13% in r²SCAN-D4, 19% in r²SCAN+rVV10 and 11% in PBE0-D4, with biases of +8%, +3%, +17% and +3%. Part of that is the measurements', as two of one compound differ by 13% on average, in the 39 that have several. In rev-vdW-DF2 the change between 92 like pairs was off by 14 kJ/mol (81% of its mean size), with the right sign in 40 of the 53 changes of 10 kJ/mol or more.", "On 29, the kelvins at which a measured pressure is reached were off by 8%, 12%, 8% and 12%, in that order of methods, and the pressures by a mean 1.0, 1.6, 1.0 and 1.7 powers of ten. For the 16 metal-organics, hypothetical packings included, log10 of the calculated pressure over the measured one averaged +1.2, +1.9, +0.1 and +2.4, and 9 M(acac)3's entropies of sublimation were 12 to 20% too high, which r²SCAN+rVV10's high enthalpies offset.", "Hypothetical packings were off by 24% in 25 enthalpies and 15% in 6 temperatures, in rev-vdW-DF2. The worst temperature, ZrBr4's, was off by -44%.", "A second DFT program, our DFT code, repeated 44 early crystals' static energies on the same structures. It differed by a mean 1.5% in r²SCAN+rVV10, but was always lower in rev-vdW-DF2: by 4 to 7% for compounds with carbon, and by up to 18% for halides.", "In small crystals, 680 eV (six tested) or finer grids (five) moved the static energies by 0.6% at most. Another 3 Å on the least vacuum and the mesh's least repeat (eleven) moved them by up to 0.3%, or 2% in SbI3. A larger cell for the vibrations moved six crystals' entropies by up to 1.6%, and their lowest optical modes by up to 7%, but in 39 whose first cell had forces of over 0.04 eV/Å it moved the entropy by up to 6%, and in 17 of those a low mode by 10 to 58%. ", "For a random 30 early molecules of over 35 atoms, a longer search of the gas's shapes, from another seed, gained at most 0.6 kJ/mol (0.3% of the static energy). "], "spin": {"net_unpaired_electrons": "0", "about": "No other spin of the crystal's own molecule was calculated."}, "sublimation": [{"change": "Sc(C17H29)(C8H8), crystal → Sc(C17H29)(C8H8), gas", "static_energy_kJ_per_mol": {"rev-vdW-DF2": 132.7, "r²SCAN-D4": 114.1, "r²SCAN+rVV10": 136.7, "PBE0-D4": 105.9, "range": "30.8 kJ/mol, 25% of their mean size"}, "enthalpy_at_298_K_kJ_per_mol_guessed_as_2RT_less": {"rev-vdW-DF2": 127.8, "r²SCAN-D4": 109.1, "r²SCAN+rVV10": 131.8, "PBE0-D4": 101.0, "range": "30.8 kJ/mol, 26% of their mean size"}}], "parts_of_the_first_static_energy_kJ_per_mol": {"parting_the_rigid_molecules_in_rev-vdW-DF2": 136.9, "their_relaxing_in_the_gas_in_rev-vdW-DF2": -4.2, "the_D4_term_of_r²SCAN-D4": 84.1, "the_D4_term_of_PBE0-D4": 130.6}, "in_rev-vdW-DF2": {"mean_bonds_Å": {"relaxed_crystal": {"Sc–C": 2.439}, "gas": {"Sc–C": 2.43}}, "crystal": {"density_g_per_cm3": 1.196, "short_contacts_between_molecules_Å": {"H···H": 2.04, "C···C": 3.35, "C···H": 2.79}, "space_group": "P2_1/c", "hall_symbol": "-P 2ybc", "cell_Å_and_degrees": [10.007, 21.252, 13.05, 90.0, 130.081, 90.0], "fractional_sites": "Sc 0.5516 0.8326 0.2415; C 0.9642 0.8123 0.6281; C 0.0077 0.9269 0.6768; C 0.0450 0.8825 0.5197; C 0.2813 0.8296 0.3721; C 0.1062 0.8962 0.1698; C 0.2812 0.9447 0.3994; C 0.2508 0.9682 0.0198; C 0.3033 0.0425 0.1925; C 0.5167 0.0329 0.1575; C 0.9384 0.8774 0.5663; C 0.2795 0.8933 0.3148; C 0.3899 0.9946 0.1622; C 0.6214 0.7226 0.3010; C 0.4395 0.7297 0.2260; C 0.7446 0.7462 0.2907; C 0.3051 0.7632 0.1090; C 0.7376 0.7873 0.2020; C 0.2971 0.8031 0.0184; C 0.6033 0.8206 0.0849; C 0.4205 0.8263 0.0081; C 0.6029 0.8701 0.4408; C 0.6769 0.9353 0.3469; C 0.7464 0.8913 0.4522; C 0.4454 0.9012 0.3317; C 0.4927 0.9435 0.2720; H 0.8956 0.8090 0.6682; H 0.1041 0.8039 0.7119; H 0.9148 0.7743 0.5542; H 0.1473 0.9187 0.7613; H 0.9361 0.9246 0.7147; H 0.9933 0.9748 0.6386; H 0.9972 0.8497 0.4372; H 0.1837 0.8717 0.6023; H 0.0386 0.9306 0.4850; H 0.3881 0.8262 0.4810; H 0.1588 0.8241 0.3551; H 0.2925 0.7898 0.3243; H 0.0824 0.9420 0.1222; H 0.1011 0.8598 0.1071; H 0.9972 0.8874 0.1697; H 0.1649 0.9398 0.3911; H 0.3975 0.9394 0.5056; H 0.2830 0.9926 0.3689; H 0.1554 0.9374 0.0103; H 0.3143 0.9412 0.9899; H 0.1790 0.0074 0.9482; H 0.2466 0.0812 0.1192; H 0.1971 0.0219 0.1857; H 0.3992 0.0632 0.2929; H 0.5828 0.0032 0.1327; H 0.6163 0.0569 0.2532; H 0.4416 0.0689 0.0786; H 0.6833 0.6969 0.3945; H 0.3957 0.7083 0.2762; H 0.8789 0.7335 0.3770; H 0.1808 0.7605 0.0888; H 0.8672 0.7988 0.2361; H 0.1677 0.8240 0.9438; H 0.6539 0.8520 0.0505; H 0.3636 0.8606 0.9272; H 0.6112 0.8354 0.5061; H 0.7537 0.9604 0.3278"}, "gas": {"Sc(C17H29)(C8H8)": {"search": "The learned potential OrbMol-v2 relaxed 32 shaken starts, with any groups turned, and no other isomer tried. DFT relaxed the shape that it has in the crystal's start, and the potential's lowest. They ended within 0.3 kJ/mol. One ring was then turned halfway to its next atom and it was relaxed again, which gained under 0.3 kJ/mol, if anything.", "ligand_atoms_at_bonding_distance": "Sc has 13 C", "dipole_D": 1.85, "structure_Å": "Sc 0.250 -0.974 -0.369; C -1.621 -1.687 3.137; C -3.404 -1.337 1.408; C -2.912 0.455 3.083; C -1.584 1.746 -2.615; C 0.674 2.695 -2.368; C -1.252 3.670 -1.079; C 3.037 1.721 -0.143; C 1.694 3.520 1.016; C 2.532 1.557 2.257; C -2.284 -0.657 2.210; C -0.606 2.359 -1.589; C 1.939 2.000 0.903; C 0.751 -1.313 -2.694; C 1.990 -1.253 -2.011; C -0.498 -1.929 -2.443; C 2.489 -1.773 -0.794; C -1.025 -2.729 -1.403; C 1.956 -2.554 0.259; C -0.525 -3.242 -0.182; C 0.706 -3.165 0.511; C -1.540 0.633 0.050; C 0.049 0.403 1.641; C -1.273 0.021 1.299; C -0.423 1.423 -0.379; C 0.598 1.280 0.647; H -2.371 -2.119 3.819; H -0.835 -1.226 3.756; H -1.165 -2.506 2.562; H -4.130 -1.801 2.094; H -3.005 -2.120 0.747; H -3.953 -0.611 0.787; H -3.400 1.215 2.453; H -2.141 0.959 3.686; H -3.666 0.031 3.766; H -2.596 1.618 -2.205; H -1.670 2.421 -3.480; H -1.230 0.769 -2.974; H 1.395 3.271 -1.777; H 1.169 1.780 -2.731; H 0.413 3.307 -3.247; H -1.440 4.354 -1.923; H -2.214 3.455 -0.588; H -0.614 4.189 -0.352; H 3.900 2.384 0.043; H 2.706 1.877 -1.173; H 3.386 0.683 -0.055; H 2.613 4.021 1.362; H 1.412 3.974 0.058; H 0.893 3.731 1.742; H 3.492 2.072 2.412; H 2.727 0.473 2.282; H 1.872 1.816 3.100; H 0.731 -0.670 -3.578; H 2.697 -0.573 -2.493; H -1.259 -1.645 -3.175; H 3.494 -1.411 -0.570; H -2.095 -2.914 -1.524; H 2.641 -2.635 1.107; H -1.301 -3.737 0.407; H 0.653 -3.605 1.509; H -2.474 0.536 -0.498; H 0.565 0.091 2.545"}}}, "run_times": ["r²SCAN single point on a molecule, to choose its spin, in VASP (63 atoms): 96 s on 16 vCPUs (AMD EPYC).", "rev-vdW-DF2 relaxation of a crystal and its cell in VASP (252 atoms): 4,915 s on 32 vCPUs (AMD EPYC).", "single points on a crystal, up to r²SCAN+rVV10, in VASP (252 atoms): 1,285 s on 32 vCPUs (AMD EPYC).", "single points on a crystal, up to PBE0, in VASP (252 atoms): 6,306 s on 32 vCPUs (AMD EPYC).", "rev-vdW-DF2 single point on a molecule in its crystal's shape, in VASP (63 atoms): 160 s on 16 vCPUs (AMD EPYC).", "a search of a molecule's shapes, with the learned potential OrbMol-v2 (63 atoms): 402 s on 8 vCPUs (AMD EPYC).", "rev-vdW-DF2 relaxation of a molecule in VASP, 3 runs (63 atoms): 1,226 to 2,184 s each on 16 vCPUs (AMD EPYC).", "single points on a molecule, up to r²SCAN+rVV10, in VASP (63 atoms): 508 s on 16 vCPUs (AMD EPYC).", "single points on a molecule, up to PBE0, in VASP (63 atoms): 700 s on 16 vCPUs (AMD EPYC)."]}